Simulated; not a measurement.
{"formula": "Sc2CuZn16", "space_group": "R3m", "property": "plasma frequency and Fermi velocity", "method": {"name": "r²SCAN", "program": "The DFT code and BoltzTraP2 26.3.1", "known_error": "In our tests on 28 metals, its plasma frequencies missed the measured ones by 13% in the median and were mostly too high, most of all in the magnets Fe and FeSn, at 1.7 and 2.6 times the measured."}, "notes": ["BoltzTraP2 interpolated the bands from 598 irreducible k-points. The sums over the Fermi surface are at 300 K, without spin–orbit coupling. The plasma frequency is Drude's, unscreened. All electrons are taken to have one mean free path λ, which isn't calculated. Correlations that make electrons heavier are left out."], "values": {"plasma_frequency_eV": 3.87, "rms_fermi_velocity_1e5_m_per_s": 5.49, "resistivity_times_mean_free_path_1e-16_ohm_m2": 19.7, "lowest_plasma_frequency_eV": 3.83, "highest_plasma_frequency_eV": 3.89, "resistivity_times_mean_free_path_along_best_axis_1e-16_ohm_m2": 19.2, "resistivity_times_mean_free_path_along_worst_axis_1e-16_ohm_m2": 20.6}, "structure": {"cell": {"a": 8.694, "c": 12.841}, "sites": [["Sc", "3a", 0, 0, 0], ["Sc", "3a", 0, 0, 0.3355], ["Cu", "3a", 0, 0, 0.5672], ["Zn", "3a", 0, 0, 0.7665], ["Zn", "9b", 0.1635, 0.8365, 0.1514], ["Zn", "9b", 0.1642, 0.8358, 0.4998], ["Zn", "9b", 0.1723, 0.8277, 0.8485], ["Zn", "18c", 0.0349, 0.3682, 0.3328]], "relaxed_in": "r²SCAN", "starting_structure": "a calculated one from the Alexandria database"}, "ground_state": {"method": "r²SCAN", "program": "dft", "energy_above_hull_meV_per_atom": 9, "magnetic_order": "none"}, "notes_on_the_results": {"notes": ["The plasma frequency is 3.89 eV in the ab plane and 3.83 along c, with a root mean square of 3.87. On their own k-mesh, these sums have 0.28 states per eV and atom at the Fermi level.", "The resistivity times λ is 19.2 × 10⁻¹⁶ Ω m² in the ab plane and 20.6 along c, with a harmonic mean of 19.7."]}, "run_times": {"this_property": ["r²SCAN single point with band energies, 7 runs (19 atoms, 175 k-points): from 16 s (bands at 44 k-points) to 1.7 min (bands at 598 k-points) on 16 vCPUs, summing to 6.7 min.", "BoltzTraP2, band interpolation and Boltzmann transport, 4 runs (19 atoms, 6 bands): from 3 s (44 irreducible k-points) to 5 s (598 irreducible k-points) on 4 vCPUs (Intel Xeon), summing to 16 s.", "Together these used 1.8 vCPU-hours."]}}